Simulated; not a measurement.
{"film": "amorphous InGaZnO₄", "defect": "one added H", "method": "Plane-wave PAW DFT in VASP 6.6.1, with the potentials In_d, Ga_d_GW, Zn, O and H, at 450 eV, in a periodic amorphous cell of about 72 metal atoms, made self-consistent at the one k-point (¼, ¼, ¼). Each run begins with a rough one in PBEsol, which in a charged cell gives a BRMIX warning, as it starts from neutral atoms. Every run is a single point at a structure that r²SCAN relaxed in our DFT code, in a cell that a learned potential had quenched. A defect's structure is a minimum from a search about one site. It needn't be the lowest there, nor its charge the stable one. The cell has one defect for about 100 O, and a uniform background cancels any charge. Its O are matched to the perfect film's by the least movement, which also names any vacant site, and a distance from the defect is from the nearest of that site and its H. r²SCAN and LAK are meta-GGAs, and HSE06 is a screened hybrid. A quadrupole coupling, as NMR sees it, is C_Q = eQV_zz/h, where V_zz is the largest principal value in size of the electric field gradient at the nucleus, with the atoms at rest and no spin. η is that tensor's asymmetry, from 0 to 1, and near 1 the sign of C_Q means little. Q is 2.85783 for ²H, −25.58 for ¹⁷O, 772 for ¹¹⁵In, 107 for ⁷¹Ga and 122 for ⁶⁷Zn, in mb (Pyykkö, Mol. Phys. 116, 1328, 2018), the last good to 8%. The cores are frozen, so their polarisation is left out. The atoms described are any H, any hydroxyl's O, the nearest metal to any H on metal and, where electrons are trapped, the nearby metal or pair of metals whose spheres gain most s electrons in r²SCAN. Beside an H, those must also match the metals that hold the electrons in our DFT code. If that leaves no O or no metal, the most changed one is added, which is that within 4 Å whose 1s level the defect moves most, up or down. In, Ga and Zn count as bonded to O within 2.65, 2.35 and 2.5 Å, and to H within 2.45, 2.2 and 2.25, and H to O within 1.3.", "film's_making": "The film is modelled by 8 cubic, periodic and stoichiometric cells of 168 atoms, with no surface and no hydrogen of their own. A learned potential cooled each from a melt, at 10 K/ps from 1,900 to 700 K, at no pressure. r²SCAN relaxed the cells to zero pressure, though a cube keeps a shear stress of about 1 GPa, and aged them: it put a vacancy (neutral, and +2) or a proton at each O, or a hydride beside each metal atom, relaxed, undid that and relaxed again, and kept any form that was over 0.04 eV lower with no O–O or metal–metal bond. A wider search can still find lower ones. A sputtered or ALD film isn't made so, and its structure may differ.", "known_errors": "Against PySCF's r²SCAN with all electrons in 11 small molecules, the gradients at In, Ga and Zn were on average 10 to 12% too small with the usual potentials, and 2 to 4% with semicore ones, which free the next s and p shells. With either they were about 4% too small at O, and 3% too large at H. In four cells of amorphous InGaZnO₄, semicore potentials raised In's by 10%, Ga's by 9% and Zn's by 4%. No value here is corrected for that. In five defects' cells with the usual potentials, a cutoff of 600 eV or four k-points moved an element's in r²SCAN by under 1% on average. No larger cell was tried, and no second code has repeated a film.", "lab_check": "Against seven measured couplings of Zn, Ga and O in crystalline oxides and hydroxides, r²SCAN's median miss was 20%, which misses our bar of 15%, LAK's 20% and HSE06's 18%. r²SCAN's were 20 to 26% too small at three Ga, 43% at the one Zn, and up to 17% too large at three O. With semicore potentials, which we tried afterwards, its median miss was 18%. We found none at In or H, or in a film.", "series": "Quadrupole couplings: added H atoms in amorphous InGaZnO₄", "cell": {"name": "cell 8, site 155", "atoms_with_no_defect": "In24 Ga24 Zn24 O96", "side_Å": 12.92, "film's_density_g/cm³": 5.84}, "charge": "+1", "hydrogen_is": "a hydroxyl", "atoms_within_4_Å_of_the_defect_or_described_below,_by_their_numbers_in_this_cell,_xyz_in_Å": "H 168: 0.00 0.00 0.00; O 154: 0.25 -0.66 -0.71; O 112: -0.98 1.08 0.81; In 23: -0.85 0.26 -2.23; O 90: 0.10 -1.27 2.24; In 15: -0.11 -2.62 0.39; Zn 52: 2.20 -1.21 -1.22; Ga 41: 0.10 2.51 1.24; In 10: -1.83 -0.30 2.20; O 113: 1.76 1.87 1.71; O 91: -2.19 -2.03 0.78; In 3: 1.62 0.08 2.77; O 103: 2.03 -2.55 0.12; O 106: 0.82 1.36 -2.86; O 155: -2.35 1.56 -1.73; Zn 65: -2.83 1.95 0.31; O 89: -0.08 3.61 -0.23; Zn 68: 0.97 3.07 -1.77; O 161: -3.02 -1.18 -2.08; O 153: -1.14 -3.49 -1.33", "nuclei": [{"nucleus": "²H of atom 168", "is": "a hydroxyl's H", "neighbours_(and_how_many_O_each_metal_has)": "nearest O at 1.001 and 1.67 Å; its O has In at 2.09 Å (5 O), Zn at 2.09 Å (4 O), In at 2.27 Å (6 O)", "C_Q_MHz": {"r²SCAN": 0.193, "LAK": 0.191, "HSE06": 0.194}, "η": {"r²SCAN": 0.07, "LAK": 0.07, "HSE06": 0.07}}, {"nucleus": "¹⁷O of atom 154", "is": "a hydroxyl's O", "neighbours_(and_how_many_O_each_metal_has)": "In at 2.09 Å (5 O), Zn at 2.09 Å (4 O), In at 2.27 Å (6 O); H at 1.001 Å", "from_the_defect_Å": 1.0, "in_the_perfect_film": "Zn at 1.92 Å (4 O), In at 2.00 Å (4 O), In at 2.07 Å (6 O)", "moved_from_there_Å": 0.33, "in_the_perfect_film_in_r²SCAN": {"C_Q_MHz": 5.11, "η": 0.54}, "C_Q_MHz": {"r²SCAN": -4.07, "LAK": -4.36, "HSE06": -4.06}, "η": {"r²SCAN": 0.73, "LAK": 0.59, "HSE06": 0.81}}, {"nucleus": "⁶⁷Zn of atom 52", "is": "the most changed metal within 4 Å", "neighbours": "O at 1.91, 1.98, 1.98 and 2.09 Å; nearest metal Zn at 2.98 Å", "from_the_defect_Å": 2.79, "in_the_perfect_film": "O at 1.92, 1.96, 1.98 and 2.00 Å; nearest metal Zn at 2.96 Å", "moved_from_there_Å": 0.1, "in_the_perfect_film_in_r²SCAN": {"C_Q_MHz": -15.2, "η": 0.85}, "C_Q_MHz": {"r²SCAN": -24.7, "LAK": -25.0, "HSE06": -26.1}, "η": {"r²SCAN": 0.4, "LAK": 0.41, "HSE06": 0.39}}], "other_atoms_within_4_Å": {"columns": "the atom (and its neighbours), its distance from the defect in Å, C_Q in MHz in the perfect film in r²SCAN, the same here in r²SCAN, LAK and HSE06, and η here in r²SCAN", "rows": ["O 112 (InGaZn) 1.66 3.48 -3.08 -2.94 -3.22 0.68", "In 23 (5 O, was 4 O) 2.40 -340 -187 -186 -198 0.23", "O 90 (In4) 2.58 -2.00 -2.13 -2.05 -2.19 0.43", "In 15 (6 O) 2.65 -294 148 146 159 0.64", "Ga 41 (4 O) 2.81 11.1 10.0 9.9 10.3 0.82", "In 10 (6 O) 2.88 206 -203 -201 213 1.00", "O 113 (InGaZn) 3.09 5.36 5.09 4.78 5.25 0.24", "O 91 (In4) 3.09 2.69 2.48 2.27 2.70 0.84", "In 3 (5 O) 3.21 -223 -210 -206 -224 0.80", "O 103 (InZn2, was InZn3) 3.26 1.85 4.65 4.30 4.85 0.31", "O 106 (InGaZn) 3.27 -4.22 -3.49 -3.36 -3.63 0.94", "O 155 (In3Zn) 3.31 -3.03 -3.33 -3.15 -3.45 0.75", "Zn 65 (5 O) 3.45 -14.7 -11.2 -11.5 -11.6 0.96", "O 89 (GaZn3) 3.62 -2.44 -2.47 -2.37 -2.56 0.67", "Zn 68 (4 O) 3.67 18.7 19.8 20.2 20.1 0.38", "O 161 (In3Ga, was In2Ga) 3.85 2.89 2.54 2.33 2.74 0.70", "O 153 (In2Zn2) 3.91 -1.13 1.47 1.37 1.49 0.24"]}, "run_times": ["r²SCAN ground state, with core levels and field gradients, in VASP, 2 runs (168 to 169 atoms): 467 to 492 s each on 16 vCPUs (AMD EPYC, Intel Xeon).", "LAK ground state, with core levels and field gradients, in VASP (169 atoms): 894 s on 16 vCPUs (AMD EPYC).", "HSE06 ground state, with core levels and field gradients, in VASP (169 atoms): 2,730 s on 16 vCPUs (Intel Xeon)."]}